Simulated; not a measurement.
{"formula": "Er2Mn2O7", "space_group": "Fd-3m", "property": "dielectric response", "method": {"name": "r²SCAN+U (U = 1.7 eV on Mn) finite displacements for the vibrations and the Born charges, by forces and Berry phases, and HSE06 perturbation theory for the electronic permittivity, at 0 K, in its magnetic order", "program": "our DFT code", "known_error": "In our tests of this method on magnetic insulators in which HSE06 gave a value, most of them with a U, the electronic permittivity was typically 5% from the measured one (12 crystals, whose mean errors reached 10%), and the static one typically 7% (15, many measured at room temperature, whose mean errors reached 21%), but no tested crystal had 4f in the core."}, "notes": ["The indices and the reflectance, at normal incidence, hold well below the gap and above the vibrations, and the polarisability is by Clausius and Mossotti's relation.", "Tensors have x along a and y in the plane of a and b, and a Born tensor is that of the atom at its site's listed position, with a row for each direction of the field. An element's sites are numbered in the structure's order.", "The listed frequencies are harmonic, at Γ and transverse, with each degenerate set given once. Stability away from Γ wasn't calculated.", "The remaining notes are on the crystal's structure and ground state.", "Er is calculated as trivalent, with its 4f electrons held in the core, so their moment and levels are left out. Its PAW file is pslibrary's, regenerated with an added f projector that was set by agreement with VASP.", "In our tests on oxides, the gap in r²SCAN with a U missed measured ones by 0.5 eV on average, and was about as often too wide as too narrow.", "r²SCAN+U can choose the wrong magnetic order, or give one to a crystal that really has none."], "structure": {"origin_choice": 2, "cell": {"a": 9.847}, "sites": [["Er", "16c", 0, 0, 0], ["Mn", "16d", 0.5, 0.5, 0.5], ["O", "8a", 0.125, 0.125, 0.125], ["O", "48f", 0.4202, 0.125, 0.125]], "relaxed_in": "r²SCAN+U (U = 1.7 eV on Mn)", "starting_structure": "a measured one from the Crystallography Open Database"}, "values": {"static_permittivity": 19.3, "electronic_permittivity": 6.12, "ionic_permittivity": 13.2, "refractive_index": 2.47, "principal_refractive_indices": [2.475, 2.475, 2.475], "birefringence": 0.0, "reflectance_below_the_gap": 0.18, "electronic_polarisability_Å3_per_formula_unit": 18.0, "static_permittivity_tensor": [[19.3, 0, 0], [0, 19.3, 0], [0, 0, 19.3]], "electronic_permittivity_tensor": [[6.12, 0, 0], [0, 6.12, 0], [0, 0, 6.12]], "born_charges_e": [{"site": "Er", "mean": 3.88, "tensor": [[3.88, 0.04, 0.04], [0.04, 3.88, 0.04], [0.04, 0.04, 3.88]]}, {"site": "Mn", "mean": 4.74, "tensor": [[4.74, -0.32, -0.32], [-0.32, 4.74, -0.32], [-0.32, -0.32, 4.74]]}, {"site": "O1", "mean": -2.67}, {"site": "O2", "mean": -2.43, "tensor": [[-1.72, 0, 0], [0, -2.78, -1.32], [0, -1.32, -2.78]]}], "infrared_active_frequencies_cm-1": [128, 151, 297, 362, 450, 497, 565], "permittivity_that_each_adds": [5.22, 0.02, 0.85, 0.25, 5.18, 0.79, 0.91], "other_optical_frequencies_cm-1": [52, 99, 239, 269, 274, 284, 346, 351, 369, 391, 468, 499, 520, 522, 587, 618, 622, 718], "highest_polar_longitudinal_frequency_cm-1": 714}, "measured": ["The measured highest Raman-active phonon that isn't an LO mode is 596 cm⁻¹, by Raman scattering, on a powder (Karoblis et al., Inorganic Chemistry, 2023).", "A measured frequency includes anharmonicity, which a harmonic one leaves out, and a mode that the measurement doesn't see can lie higher.", "Measured: highest zone-centre phonon 596 cm⁻¹ (powder, Raman)."], "ground_state": {"method": "r²SCAN+U", "program": "our DFT code", "energy_above_hull_meV_per_atom": 0, "magnetic_order_without_4f_moments": "ferromagnetic"}, "notes_on_the_results": {"notes": ["Perturbation theory here doesn't take r²SCAN with spin, so the electronic permittivity is HSE06's, on the same structure. Our DFT code puts the error of ε∞ from its k-points at 0.3, or 4.9% of its mean, which is within the 5% that we allow.", "Of the 13.2 that the ions add to the mean permittivity, 5.22 comes from the vibration at 128 cm⁻¹ (kinetic energy 52% Er, 30% Mn and 18% O) and 5.18 from that at 450 cm⁻¹ (62% O and 32% Mn). The polar vibrations' mean frequency, weighted by what each adds and taken over inverse squares, is 191 cm⁻¹.", "The lowest optical vibration's kinetic energy is 100% Er, and the highest one's 100% O.", "The structure's symmetry forbids piezoelectricity.", "For comparison, the crystal was relaxed again and calculated wholly in PBEsol, with a U of 3.9 eV on Mn. Its volume there is 0.4% smaller. Its gap on the k-mesh is then 1.17 eV. That gives a mean electronic permittivity of 7.59 and a static one of 19.9, with the lowest vibration at 54 cm⁻¹. That relaxation, and any run in PBEsol with phonons or Berry phases, count in this record's times, but not in its values."]}, "run_times": {"this_property": ["Our DFT code, r²SCAN+U finite-difference Γ-point phonons with their ground state (22 atoms, 4×4×4 k-mesh, spin-polarised): 1.8 min on 16 vCPUs (AMD EPYC).", "Our DFT code, r²SCAN+U single point with Berry-phase polarisation (22 atoms, 5×5×5 k-mesh, spin-polarised): 17 s on 4 vCPUs (AMD EPYC).", "Our DFT code, r²SCAN+U single point with Berry-phase polarisation, 6 runs (22 atoms, 5×5×5 k-mesh, spin-polarised): 18 to 33 s each on 16 vCPUs (AMD EPYC), summing to 2.3 min.", "Our DFT code, HSE06 single point (22 atoms, 16 k-points, spin-polarised): 48 s on 16 vCPUs (AMD EPYC).", "Our DFT code, HSE06 DFPT permittivity and Born charges with their ground state (22 atoms, 16 k-points, 32-point k-mesh for the field's response in a reduced basis, 2×2×2 k-mesh for the exact exchange in that response, spin-polarised): 36 min on 16 vCPUs (AMD EPYC).", "Our DFT code, PBEsol+U single point, 2 runs (22 atoms, spin-polarised): 24 s (4×4×4 k-mesh) and 31 s (6×6×6 k-mesh) on 4 vCPUs (AMD EPYC).", "Our DFT code, PBEsol+U relaxation (22 atoms, 4×4×4 k-mesh, spin-polarised, 5 steps): 65 s on 4 vCPUs (AMD EPYC).", "Our DFT code, PBEsol+U single point with band energies (22 atoms, 6×6×6 k-mesh, bands at 20 k-points, spin-polarised): 13 s on 16 vCPUs (AMD EPYC).", "Our DFT code, PBEsol+U single point with band energies (22 atoms, 6×6×6 k-mesh, bands at 5 k-points, spin-polarised): 35 s on 4 vCPUs (AMD EPYC).", "Our DFT code, PBEsol+U DFPT Γ-point phonons, permittivity and Born charges with their ground state (22 atoms, 5×5×5 k-mesh, 6×6×6 k-mesh for the field's response in a reduced basis, spin-polarised): 8.0 min on 16 vCPUs (AMD EPYC).", "Together these used 13 vCPU-hours."]}}